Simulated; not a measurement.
{"formula": "Ca2Rh5Ga4", "space_group": "Fmmm", "property": "relaxed structure and formation energy", "method": {"name": "r²SCAN", "program": "dft", "known_error": "On alloys and other crystals with few anions or none in our tests, it missed measured formation enthalpies by 0.05 eV per atom and volumes by 1.5% on average. Its competing phases and elements may have used any of our builds. Put on one zero, their energies agreed within 0.13 meV per atom in nine of ten, but about one magnetic run in fifty ended in another state."}, "notes": ["A learned potential took the relaxation's first steps, and DFT finished it. No distortion of lower symmetry was looked for, except any that an order of spins or orbitals brings, so the crystal may be unstable against one.", "The hull is built from a list of measured and predicted phases of these elements, in the same method. Most of those were relaxed by a learned potential and then loosely by DFT, which in a few left the potential's cell as it was.", "In our tests the cohesive energies of 22 transition metals missed by 0.4 eV per atom on average, and a compound carries its elements' errors in proportion.", "The states at the Fermi level are averaged over about 0.1 eV.", "A label such as Rh1 counts that element's sites, in the structure's order.", "The formation energy is relative to fcc Ca, fcc Rh and α-Ga.", "Our list of phases has no other structure of this formula, so none was compared."], "values": {"formation_energy_eV_per_atom": -0.681, "energy_above_hull_meV_per_atom": 54, "cohesive_energy_eV_per_atom": 4.57, "band_gap_eV": 0.0, "states_at_fermi_level_per_eV_per_atom": 0.55, "unenhanced_sommerfeld_coefficient_mJ_per_K2_per_mol_of_atoms": 1.29, "density_g_per_cm3": 7.25, "volume_Å3_per_atom": 18.18, "magnetic_order": "none", "dimensions_of_bonding": 3, "is_polar": false, "nearest_neighbours_Å": {"Rh–Ga": 2.4, "Ca–Ga": 3.26}, "neighbours": {"Ca": "8 Ga (4 at 3.26, 2 at 3.32 and 2 at 3.80 Å), 10 Rh (4 at 3.33, 4 at 3.35 and 2 at 3.40 Å) and 1 Ca at 3.63 Å", "Rh1": "4 Ga at 2.42 Å, 4 Rh at 2.82 Å and 4 Ca at 3.40 Å [icosahedron]", "Rh2": "4 Ga at 2.53 Å, 4 Rh (2 at 2.82 and 2 at 2.88 Å) and 4 Ca at 3.35 Å", "Rh3": "4 Ga at 2.40 Å, 2 Rh at 2.88 Å and 4 Ca at 3.33 Å", "Ga": "5 Rh (2 at 2.40, 1 at 2.42 and 2 at 2.53 Å), 3 Ga (1 at 3.07 and 2 at 3.39 Å) and 4 Ca (2 at 3.26, 1 at 3.32 and 1 at 3.80 Å) [2 more Ga at 3.75 to 3.85 Å]"}, "lowest_mixture_of_other_formulas": [{"formula": "CaRh2Ga2", "space_group": "I4/mmm", "share_of_atoms": 0.455, "formation_energy_eV_per_atom": -0.777, "structure_is_from": "OQMD"}, {"formula": "Ca2Rh5Ga3", "space_group": "R-3m", "share_of_atoms": 0.455, "formation_energy_eV_per_atom": -0.695, "structure_is_by_analogy": true}, {"formula": "RhGa", "space_group": "Pm-3m", "share_of_atoms": 0.091, "formation_energy_eV_per_atom": -0.727, "structure_is_from": "the Materials Project"}], "energy_above_that_mixture_meV_per_atom": 54}, "structure": {"cell": {"a": 5.757, "b": 9.699, "c": 14.327}, "sites": [["Ca", "8i", 0, 0, 0.3734], ["Rh", "4a", 0, 0, 0], ["Rh", "8e", 0.25, 0.25, 0], ["Rh", "8f", 0.25, 0.25, 0.25], ["Ga", "16m", 0, 0.1581, 0.1309]], "relaxed_in": "r²SCAN", "before_relaxation": {"source": "a calculated one from the Alexandria database", "space_group": "Fmmm", "cell": {"a": 5.802, "b": 9.751, "c": 14.531}, "sites": [["Ca", "8i", 0, 0, 0.3742], ["Rh", "4a", 0, 0, 0], ["Rh", "8e", 0.25, 0.25, 0], ["Rh", "8f", 0.25, 0.25, 0.25], ["Ga", "16m", 0, 0.157, 0.1312]]}}, "notes_on_the_results": {"notes": ["No lower state came from starting with parallel or opposed spins."]}, "run_times": {"relaxation_and_ground_state": ["The learned potential PET-MAD, first guess at the structure, which DFT may not use (11 atoms): 12 s on 4 vCPUs (AMD EPYC).", "r²SCAN single point, 7 runs (11 atoms): from 13 s (192 k-points, light settings) to 25 s (192 k-points, spin-polarised, light settings) on 4 vCPUs, summing to 2.4 min.", "r²SCAN single point, 5 runs (spin-polarised, light settings): from 13 s (11 atoms, 192 k-points) to 50 s (22 atoms, 96 k-points) on 16 vCPUs (AMD EPYC), summing to 2.1 min.", "r²SCAN relaxation (11 atoms, 192 k-points, 5 steps): 10 s on 16 vCPUs (AMD EPYC).", "r²SCAN single point with band energies (11 atoms, 245 k-points, bands at 188 k-points): 15 s on 16 vCPUs (AMD EPYC).", "Together these used 50 vCPU-minutes."]}}